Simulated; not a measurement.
{"series": "Wet etching by H₂O₂, keeping its O–O bond, with 3 further water molecules: M(NH₂)₃–NHM(NH₂)₃", "what_changes": "the element M", "about": "These values are gathered from the members' own records, and the series may have further members that aren't given here. A pair of members is compared in the methods that have both. The methods disagree on it if two put it in opposite orders, each by more than any stated margin, and it's otherwise too close to tell if one is within that margin. Signs are counted likewise. A percentage is null where the mean size is within the margin. Agreement between methods doesn't show that they're right.", "quantities": [{"quantity": "the free energy of the whole reaction with the neutral reagent, between separate molecules with no explicit water at 25 °C, in kJ/mol", "methods_and_checks": ["Each cluster is a free molecule, whose name gives the bond that breaks after a dash, or as atoms 1 and 2 of its SMILES, and one step's rate isn't a film's etch rate. The functionals' values are def2-TZVPD single points by PySCF 2.15.1, in SMD water unless another continuum is named, on B3LYP-D4's structures, which a learned potential proposed, and with B3LYP-D4's vibrations. Any CCSD(T) is Psi4 1.11's DLPNO, with MP2's correction to the basis limit and ωB97M-V's solvation. The separate reactants are the cluster alone, and the etchant with its waters, each at 1 mol/L but for water, which is pure.", "Against eight measured equilibria, ωB97M-V's net reactions are 28 kJ/mol (109%) too favourable for the four in which HF replaces a borate's OH, and 6 (47%) off on average for the rest."], "members": [{"member": "Ti(NH₂)₃–NHTi(NH₂)₃", "note": "The form of [NH2][Ti]([NH2])([NH2])[NH][Ti]([NH2])([NH2])[NH2] that is used has N(Ti)(Ti) and NH₃(Ti) in place of the named form's NH(Ti)(Ti) and NH₂(Ti), since none was found that is clearly lower by ωB97M-V.", "ωB97M-V": -51.8, "PBE0-D3(BJ)": -43.0, "r²SCAN-D4": -53.4, "LC-ωPBE-D3(BJ)": -48.7, "CCSD(T)": -11.8, "ωB97M-V in C-PCM": -55.4}, {"member": "Hf(NH₂)₃–NHHf(NH₂)₃", "ωB97M-V": -63.6, "PBE0-D3(BJ)": -57.7, "r²SCAN-D4": -68.6, "LC-ωPBE-D3(BJ)": -60.4, "CCSD(T)": -64.0, "ωB97M-V in C-PCM": -62.5}], "agreement": {"margin": 4.0, "all methods": {"on_each_member's_sign": {"agree": 2, "disagree": 0}, "on_each_pair's_order": {"agree": 1, "disagree": 0}}, "PBE0-D3(BJ) against ωB97M-V": {"on_each_member's_sign": {"agree": 2, "disagree": 0}, "on_each_pair's_order": {"agree": 1, "disagree": 0}, "mean_difference": 7.35, "mean_absolute_difference_as_percent_of_the_mean_size": 12.7, "mean_absolute_difference_in_changes_between_members_as_percent_of_their_mean_size": 24.6}, "r²SCAN-D4 against ωB97M-V": {"on_each_member's_sign": {"agree": 2, "disagree": 0}, "on_each_pair's_order": {"agree": 1, "disagree": 0}, "mean_difference": -3.3, "mean_absolute_difference_as_percent_of_the_mean_size": 5.7, "mean_absolute_difference_in_changes_between_members_as_percent_of_their_mean_size": 28.8}, "LC-ωPBE-D3(BJ) against ωB97M-V": {"on_each_member's_sign": {"agree": 2, "disagree": 0}, "on_each_pair's_order": {"agree": 1, "disagree": 0}, "mean_difference": 3.15, "mean_absolute_difference_as_percent_of_the_mean_size": 5.5, "mean_absolute_difference_in_changes_between_members_as_percent_of_their_mean_size": 0.8}, "CCSD(T) against ωB97M-V": {"on_each_member's_sign": {"agree": 2, "disagree": 0}, "on_each_pair's_order": {"agree": 1, "disagree": 0}, "mean_difference": 19.8, "mean_absolute_difference_as_percent_of_the_mean_size": 35.0, "mean_absolute_difference_in_changes_between_members_as_percent_of_their_mean_size": 342.4}, "ωB97M-V in C-PCM against ωB97M-V": {"on_each_member's_sign": {"agree": 2, "disagree": 0}, "on_each_pair's_order": {"agree": 1, "disagree": 0}, "mean_difference": -1.25, "mean_absolute_difference_as_percent_of_the_mean_size": 4.1, "mean_absolute_difference_in_changes_between_members_as_percent_of_their_mean_size": 39.8}}}]}